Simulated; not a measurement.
{"formula": "RbZnScF6", "space_group": "Imma", "property": "Bader charges", "method": {"name": "r²SCAN, with Bader's analysis of the density", "program": "our DFT code", "known_error": "In our tests on over 100 crystals, our DFT code's and VASP's mean charges of an element differed by 0.01 e in the median, and by about 0.3 e at most, in perchlorates, where our DFT code's match a calculation with all the electrons."}, "notes": ["A Bader charge is not an oxidation state: in a salt it's usually smaller, and in an alloy it also counts how the atoms share the space.", "Our own script averages the atoms' charges, and gives any maximum of the density on a bond between two like atoms of a non-metal or metalloid to those atoms.", "The remaining notes are on the crystal's structure and ground state.", "The gap of a halide in r²SCAN is typically 25 to 35% too narrow, by our tests."], "values": {"mean_charges_e": {"Rb": 0.94, "Zn": 1.53, "Sc": 2.25, "F": -0.79}, "mean_basin_volumes_Å3": {"Rb": 30.3, "Zn": 8.4, "Sc": 8.1, "F": 16.0}}, "structure": {"cell": {"a": 7.302, "b": 7.626, "c": 10.705}, "sites": [["Rb", "4e", 0, 0.25, 0.5787], ["Zn", "4c", 0.25, 0.25, 0.25], ["Sc", "4a", 0, 0, 0], ["F", "4e", 0, 0.25, 0.3146], ["F", "4e", 0, 0.25, 0.9329], ["F", "16j", 0.2009, 0.0576, 0.12]], "relaxed_in": "r²SCAN", "starting_structure": "a calculated one from the Alexandria database"}, "ground_state": {"method": "r²SCAN", "program": "our DFT code", "energy_above_hull_meV_per_atom": 31, "magnetic_order": "none"}, "notes_on_the_results": {"notes": ["The basins leave out 4% of the cell, where the density is under 0.001 electrons per bohr³."]}, "run_times": {"this_property": ["Our DFT code, r²SCAN single point with Bader charges (18 atoms, 5×5×5 k-mesh): 27 s on 4 vCPUs (Intel Xeon)."]}}